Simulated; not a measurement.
{"formula": "Ca3Ta2O8", "space_group": "Cmce", "property": "electronic permittivity and Born charges", "method": {"name": "HSE06 perturbation theory, with the ions held, on the structure from r²SCAN", "program": "dft", "known_error": "In our tests of HSE06 on 19 crystals without moments, the electronic permittivity was typically 2% from the measured one, and at worst 35% too low."}, "notes": ["The indices and the reflectance, at normal incidence, hold well below the gap and above the vibrations, and the polarisability is by Clausius and Mossotti's relation. A single permittivity is a mean over directions, and the single index and the reflectance follow from the mean electronic permittivity. The principal indices are listed lowest first, and the birefringence is their spread.", "Tensors have x along a and y in the plane of a and b, and a Born tensor is that of the atom at its site's listed position, with a row for each direction of the field. An element's sites are numbered in the structure's order.", "The structure's stability wasn't tested in HSE06.", "The values leave out spin–orbit coupling.", "The remaining notes are on the crystal's structure and ground state.", "In a wide-gap oxide of Ti, V, Nb, Ta, Mo or W, the gap in r²SCAN is typically 0 to 15% below the measured edge of absorption, by our tests."], "caution": "The crystal's structure or ground state is in some doubt; see the notes after the results.", "values": {"electronic_permittivity": 3.07, "refractive_index": 1.75, "principal_refractive_indices": [1.75, 1.752, 1.755], "birefringence": 0.005, "reflectance_below_the_gap": 0.075, "electronic_polarisability_Å3_per_formula_unit": 19.2, "electronic_permittivity_tensor": [[3.07, 0, 0], [0, 3.06, 0], [0, 0, 3.08]], "born_charges_e": [{"site": "Ca1", "mean": 2.64, "tensor": [[3.24, 0, 0], [0, 2.01, -0.21], [0, -0.35, 2.67]]}, {"site": "Ca2", "mean": 2.58, "tensor": [[2.36, 0, -0.4], [0, 2.8, 0], [0.01, 0, 2.58]]}, {"site": "Ta", "mean": 3.94, "tensor": [[3.79, 0, 0], [0, 4.07, 0.21], [0, 0.11, 3.97]]}, {"site": "O1", "mean": -2.08, "tensor": [[-1.39, 0, 0], [0, -2.49, 0.91], [0, 0.98, -2.35]]}, {"site": "O2", "mean": -1.98, "tensor": [[-1.45, 0, 0], [0, -3.02, -0.95], [0, -1.04, -1.47]]}, {"site": "O3", "mean": -1.89, "tensor": [[-2.46, 0.12, 0.98], [0.14, -1.19, 0.01], [0.9, -0.07, -2.03]]}]}, "structure": {"cell": {"a": 6.791, "b": 12.611, "c": 9.216}, "sites": [["Ca", "4a", 0, 0, 0], ["Ca", "8e", 0.25, 0.142, 0.25], ["Ta", "8f", 0, 0.1148, 0.6179], ["O", "8f", 0, 0.0024, 0.252], ["O", "8f", 0, 0.2406, 0.7211], ["O", "16g", 0.2209, 0.114, 0.5015]], "relaxed_in": "r²SCAN", "starting_structure": "a calculated one from the Alexandria database"}, "ground_state": {"method": "r²SCAN", "program": "dft", "energy_above_hull_meV_per_atom": 95, "magnetic_order": "none"}, "notes_on_the_results": {"notes": ["The remaining notes are on the crystal's structure and ground state.", "Another structure of this formula, one from the Materials Project in space group I4_1/a, lies 70 meV per atom below the crystal."]}, "run_times": {"this_property": ["HSE06 single point (26 atoms, 12 k-points): 19 s on 16 vCPUs (AMD EPYC).", "HSE06 DFPT permittivity and Born charges with their ground state (26 atoms, 12 k-points, further k-points of its own for the field's response): 1.7 min on 16 vCPUs (AMD EPYC).", "Together these used 32 vCPU-minutes."]}}